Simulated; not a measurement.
{"formula": "C12H12CoN2O6V2", "space_group": "P-1", "property": "relaxed structure and formation energy", "method": {"name": "r²SCAN+rVV10", "program": "dft", "known_error": "On molecular and organic crystals with hydrogen in our tests, none with a Hubbard U, it put 14 formation energies 0.1 eV per atom below their measured enthalpies, and made volumes 5% too small, on average. Its competing phases and elements may have used any of our builds. Put on one zero, their energies agreed within 0.13 meV per atom in nine of ten, but about one magnetic run in fifty ended in another state."}, "notes": ["A learned potential took the relaxation's first steps, and DFT finished it. No distortion of lower symmetry was looked for, except any that an order of spins or orbitals brings, so the crystal may be unstable against one.", "The hull is built from a list of measured and predicted phases of these elements, in the same method. Most of those were relaxed by a learned potential and then loosely by DFT, which in a few left the potential's cell as it was.", "In our tests the cohesive energies of 22 transition metals missed by 0.4 eV per atom on average, and a compound carries its elements' errors in proportion.", "The formation energy leaves out zero-point energy, which matters with so much hydrogen.", "An organic compound can lie far above the hull and still keep, since its bonds change only over high barriers.", "The groups are judged by their atoms' distances, and leave out bonds to metals.", "A label such as N1 counts that element's sites, in the structure's order.", "Our list of phases has no other structure of this formula, so none was compared.", "Without a U, the gap in r²SCAN+rVV10 of a compound with moments on an open d shell can be several times too narrow.", "r²SCAN+rVV10 can choose the wrong magnetic order, or give one to a crystal that really has none."], "caution": "Some of these results are doubtful; see the notes after them.", "structure": {"cell": {"a": 8.235, "b": 8.358, "c": 10.983, "alpha": 93.42, "beta": 93.44, "gamma": 106}, "sites": [["N", "2i", 0.183, 0.4611, 0.2335], ["N", "2i", 0.1901, 0.2251, 0.8839], ["H", "2i", 0.0221, 0.2782, 0.6478], ["H", "2i", -0.004, 0.5584, 0.1618], ["H", "2i", 0.0383, 0.1194, 0.2848], ["H", "2i", 0.0377, 0.9476, 0.0961], ["H", "2i", 0.0384, 0.7055, 0.5981], ["H", "2i", 0.129, 0.9573, 0.4788], ["H", "2i", 0.2524, 0.7229, 0.6418], ["H", "2i", 0.3413, 0.9749, 0.5213], ["H", "2i", 0.3636, 0.3717, 0.323], ["H", "2i", 0.3657, 0.5356, 0.521], ["H", "2i", 0.4195, 0.3831, 0.8481], ["H", "2i", 0.4422, 0.2209, 0.655], ["Co", "2i", 0.1884, 0.3455, 0.0611], ["V", "2i", 0.2629, 0.7423, 0.9865], ["V", "2i", 0.4237, 0.0792, 0.1818], ["C", "2i", 0.0661, 0.0867, 0.8459], ["C", "2i", 0.0672, 0.9908, 0.7392], ["C", "2i", 0.0677, 0.6485, 0.35], ["C", "2i", 0.0766, 0.5567, 0.2432], ["C", "2i", 0.1673, 0.7461, 0.5693], ["C", "2i", 0.1736, 0.6456, 0.4533], ["C", "2i", 0.2035, 0.0361, 0.6668], ["C", "2i", 0.2141, 0.9339, 0.5522], ["C", "2i", 0.2832, 0.4543, 0.3329], ["C", "2i", 0.2823, 0.5445, 0.443], ["C", "2i", 0.3205, 0.2714, 0.8141], ["C", "2i", 0.3316, 0.181, 0.7063], ["O", "2i", 0.0563, 0.72, 0.9645], ["O", "2i", 0.2962, 0.5552, -0.0054], ["O", "2i", 0.3031, 0.1898, 0.1204], ["O", "2i", 0.3415, 0.8629, 0.1263], ["O", "2i", 0.3648, 0.8436, 0.8638], ["O", "2i", 0.4281, 0.1022, 0.3288]], "relaxed_in": "r²SCAN+rVV10", "before_relaxation": {"source": "a measured one from the Crystallography Open Database", "space_group": "P-1", "cell": {"a": 8.403, "b": 8.501, "c": 11.189, "alpha": 94.21, "beta": 93.03, "gamma": 106.6}, "sites": [["N", "2i", 0.1819, 0.4647, 0.2331], ["N", "2i", 0.1894, 0.223, 0.885], ["H", "2i", 0.0042, 0.2847, 0.6448], ["H", "2i", 0.0084, 0.5648, 0.1767], ["H", "2i", 0.0243, 0.1008, 0.288], ["H", "2i", 0.0299, 0.9435, 0.1104], ["H", "2i", 0.057, 0.712, 0.5968], ["H", "2i", 0.1373, 0.954, 0.4907], ["H", "2i", 0.2493, 0.7297, 0.6302], ["H", "2i", 0.3288, 0.9725, 0.5278], ["H", "2i", 0.3532, 0.3924, 0.3249], ["H", "2i", 0.3544, 0.5447, 0.5063], ["H", "2i", 0.4107, 0.3617, 0.8462], ["H", "2i", 0.43, 0.2104, 0.6687], ["Co", "2i", 0.1864, 0.3446, 0.0581], ["V", "2i", 0.2629, 0.7439, 0.9828], ["V", "2i", 0.4232, 0.0885, 0.1797], ["C", "2i", 0.0645, 0.0882, 0.844], ["C", "2i", 0.0672, 0.9929, 0.7378], ["C", "2i", 0.0719, 0.6515, 0.3511], ["C", "2i", 0.0792, 0.56, 0.2446], ["C", "2i", 0.1702, 0.7495, 0.5685], ["C", "2i", 0.176, 0.65, 0.452], ["C", "2i", 0.2049, 0.0358, 0.6696], ["C", "2i", 0.2145, 0.9348, 0.5542], ["C", "2i", 0.281, 0.4601, 0.3307], ["C", "2i", 0.2817, 0.5507, 0.4399], ["C", "2i", 0.3219, 0.2662, 0.819], ["C", "2i", 0.334, 0.1763, 0.7124], ["O", "2i", 0.06, 0.7195, 0.9596], ["O", "2i", 0.2951, 0.5617, 0.0004], ["O", "2i", 0.3089, 0.2026, 0.1252], ["O", "2i", 0.3415, 0.8765, 0.1159], ["O", "2i", 0.3642, 0.8302, 0.8571], ["O", "2i", 0.4206, 0.1002, 0.3245]]}}, "values": {"formation_energy_eV_per_atom": -0.601, "energy_above_hull_meV_per_atom": 154, "cohesive_energy_eV_per_atom": 5.23, "band_gap_eV": 1.43, "gap_is_direct": true, "least_direct_gap_eV": 1.43, "density_g_per_cm3": 2.03, "volume_Å3_per_atom": 10.33, "magnetic_order": "antiferromagnetic", "kind_of_order_is_decided_in_this_method": true, "net_moment_μB_per_formula_unit": 0.0, "covalent_groups_of_non_metals_per_formula_unit": {"C12H12N2": 1}, "dimensions_of_bonding": 3, "is_polar": false, "nearest_neighbours_Å": {"H–C": 1.08, "N–C": 1.34, "C–C": 1.38, "V–O": 1.61, "Co–O": 1.93}, "neighbours": {"N1 and N2": "2 C at 1.34 Å (118° apart) and 1 Co at 2.08 to 2.14 Å", "H1, H2, H3, H4, H5, H6, H7, H8, H9, H10, H11 and H12": "1 C at 1.08 to 1.10 Å", "Co": "3 O (1 at 1.93 and 2 at 1.94 Å) and 2 N at 2.08 and 2.14 Å [CoO₃N₂ trigonal bipyramid]", "V1 and V2": "4 O at 1.61 to 1.80 Å [VO₄ tetrahedron, uneven bonds]", "C1, C4, C9 and C11": "1 H at 1.08 to 1.09 Å, 1 N at 1.34 Å and 1 C at 1.38 to 1.39 Å (N–C–C 122 to 123°)", "C2, C3, C10 and C12": "1 H at 1.08 Å and 2 C at 1.38 to 1.39 Å (C–C–C 120°)", "C5 and C8": "2 H at 1.09 to 1.10 Å (106 to 108° apart) and 2 C at 1.49 to 1.54 Å (C–C–C 112°)", "C6 and C7": "3 C at 1.39 to 1.50 Å", "O1, O2 and O3": "1 V at 1.66 to 1.67 Å and 1 Co at 1.93 to 1.94 Å (V–O–Co 137 to 172°)", "O4 and O5": "2 V at 1.77 to 1.80 Å (138 to 139° apart)", "O6": "1 V at 1.61 Å"}, "shortest_distances_of_other_pairs_Å": {"V–V": 3.33, "Co–V": 3.36}, "lowest_mixture_of_other_formulas": [{"formula": "NH3·H2O", "space_group": "Pbca", "share_of_atoms": 0.4, "formation_energy_eV_per_atom": -0.675}, {"formula": "C", "share_of_atoms": 0.333}, {"formula": "V3O5(OH)", "space_group": "P2_1/c", "share_of_atoms": 0.191, "formation_energy_eV_per_atom": -2.485, "structure_is_by_analogy": true}, {"formula": "CH4", "space_group": "I-43m", "share_of_atoms": 0.048, "formation_energy_eV_per_atom": -0.258, "structure_is_from": "the Materials Project"}, {"formula": "Co", "share_of_atoms": 0.029}], "energy_above_that_mixture_meV_per_atom": 154}, "measured": ["Measured at 153 K: a = 8.403 Å, b = 8.501 Å, c = 11.189 Å, α = 94.21°, β = 93.03° and γ = 106.60° (CrystEngComm, 2012; COD 7238484). The relaxed volume is 5.1% smaller. In the measured cell, the relaxed fractional coordinates put every atom within 0.22 Å of its measured place."], "notes_on_the_results": {"notes": ["Its volume ends 5% smaller than in the measured structure from which it began.", "Through its 2 N and 3 O, Co shares corners with 3 V. Through its 4 O, V1 shares corners with 2 Co and 2 V (V–O–V 138 to 139°). Through its 4 O, V2 shares corners with 1 Co and 2 V (V–O–V 138 to 139°). That count leaves out C.", "Without a learned potential's first steps, DFT ends in a similar structure, which isn't clearly lower.", "The formation energy is relative to N₂ molecules, H₂ molecules, ferromagnetic fcc Co (lower in r²SCAN+rVV10 than its usual form), bcc V, graphite and O₂ molecules.", "The band gap is direct, at the zone-boundary point k = (0, 0.5, −0.5). The conduction bands are as low at the zone-boundary point k = (0, 0.5, 0), to within 0.01 eV. Here k is in the reciprocal axes of the conventional cell."]}, "run_times": {"relaxation_and_ground_state": ["The learned potential PET-OMat, first guess at the structure, which DFT may not use (70 atoms): 35 s on 4 vCPUs (AMD EPYC).", "r²SCAN+rVV10 single point, 52 runs: from 9 s (70 atoms, 18 k-points, light settings) to 2.1 min (70 atoms, 60 k-points, spin-polarised) on 16 vCPUs, summing to 34 min.", "r²SCAN+rVV10 relaxation, 4 runs (70 atoms, spin-polarised): from 32 s (18 k-points, 2 steps) to 1.9 min (12 k-points, 14 steps) on 16 vCPUs (AMD EPYC), summing to 4.2 min.", "r²SCAN+rVV10 single point with band energies, 3 runs (70 atoms, 60 k-points, spin-polarised): from 2.6 min (bands at 30 k-points) to 3.7 min (bands at 95 k-points) on 16 vCPUs (AMD EPYC), summing to 9.0 min.", "Together these used 13 vCPU-hours."]}}